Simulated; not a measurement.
{"formula": "Bi2CuO4", "space_group": "P4/ncc", "property": "pair of antisites", "of": {"defect": "Bi and Cu on each other's sites", "charge": 0}, "method": {"name": "r²SCAN supercell, relaxed in a fixed cell", "program": "dft", "known_error": "It wasn't checked against measurement; in seven tests a larger cell changed it by up to 0.34 eV, and may change it by more where the two atoms aren't neighbours or leave their sites."}, "notes": ["Two nearby atoms of unlike elements, from among Bi and Cu, were exchanged in an antiferromagnetic supercell of 84 atoms that repeats every 10.3 Å, and all atoms were relaxed in the fixed cell.", "Only the neutral defect was calculated, though in a crystal with a gap a charged one may cost less.", "The values leave out spin–orbit coupling.", "The remaining notes are on the crystal's structure and ground state.", "r²SCAN can choose the wrong magnetic order, or give one to a crystal that really has none."], "caution": "The crystal's structure or ground state is in some doubt; see the notes after the results.", "structure": {"origin_choice": 2, "cell": {"a": 8.497, "c": 5.849}, "sites": [["Bi", "8f", 0.0815, 0.9185, 0.25], ["Cu", "4c", 0.25, 0.25, 0.0772], ["O", "16g", 0.0488, 0.1439, 0.0895]], "relaxed_in": "r²SCAN", "starting_structure": "a measured one from the Crystallography Open Database"}, "values": {"energy_to_exchange_two_nearby_atoms_eV": 2.65}, "ground_state": {"method": "r²SCAN", "program": "dft", "energy_above_hull_meV_per_atom": 0, "magnetic_order": "antiferromagnetic"}, "notes_on_the_results": {"notes": ["The cheapest pair is Bi–Cu (3.69 Å), whose exchange takes 2.65 eV.", "The mean distance to the atoms that were nearest to each site goes from 2.24 to 1.97 Å with Cu on Bi's site (4 O) and from 1.93 to 2.23 Å with Bi on Cu's site (4 O). The distances that shorten by 0.4 Å or more, to under 3.6 Å, are 1 Bi–Cu from 3.52 to 3.11 Å and 2 Bi–O from 3.45 to 2.94 Å. Besides, 1 Cu and 1 Bi move by 0.6 to 0.7 Å.", "The exchanged atoms' moments: Cu +0.6 μB, against −0.6 on its own site. Each is counted in a sphere whose size follows the atom's shortest bond, so part of a change can come from that. It has a net moment of 2.00 μB. The crystal's gap in r²SCAN is 1.32 eV, and the swap leaves 1.0 empty states in it, about 1.0 eV above the valence band. Further empty levels lie down to about 0.2 eV under the conduction band.", "A learned potential (PET-OMat) gave DFT its first guesses. It also pushed the atoms around this pair to look for other minima, and the lowest that it reached in that way led DFT to a higher form. Also relaxed: Bi–Cu (3.32 Å) from its first guess, 0.29 eV higher; Bi–Cu (3.69 Å) from a pushed guess, 0.40 eV higher; Bi–Cu (3.32 Å) from a pushed guess, 0.50 eV higher.", "The remaining notes are on the crystal's structure and ground state.", "Without a U, the gap in r²SCAN of a compound with moments on an open d shell can be several times too narrow."]}, "run_times": {"this_property": ["The learned potential PET-OMat, relaxations of a supercell with an antisite pair (84 atoms, 2 defect positions): 40 s on 16 vCPUs (Intel Xeon).", "r²SCAN relaxation in a fixed cell, 8 runs (84 atoms, 9 k-points, spin-polarised): from 8.6 min to 26 min (both of those: 6 steps) on 16 vCPUs, summing to 2.3 h.", "r²SCAN single point, 5 runs (84 atoms, spin-polarised): from 2.3 min (9 k-points) to 6.5 min (16 k-points) on 16 vCPUs (AMD EPYC), summing to 18 min.", "r²SCAN single point, 2 runs (28 atoms, spin-polarised): 63 s (27 k-points) and 92 s (48 k-points) on 4 vCPUs (AMD EPYC).", "Together these used 42 vCPU-hours.", "Its runs, timed or not, include those on the perfect crystal."]}}